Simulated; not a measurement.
{"formula": "CrOCl", "space_group": "Pmmn", "property": "the elastic constants, and the bulk, shear and Young's moduli", "method": {"name": "small strains, starting from the crystal as relaxed in PBE+D3", "program": "our DFT code", "run_in": "PBE+D3", "as_run": ["Our DFT code strained the relaxed crystal, in PBE+D3."], "by_quantity": ["bulk modulus: PBE+D3, Hill's mean"], "in_general": "The cell is strained slightly along each independent direction, its atoms are relaxed, and the elastic constants are read from the stresses, in the ground state's own method and magnetic order. The moduli are Hill's means for a dense polycrystal at 0 K. They say how a perfect crystal gives at first, and nothing of when it yields or breaks. Our DFT code, VASP or ABINIT gives the forces and stresses, and our own scripts fit the constants to them. Outside our DFT code they also relax the atoms, and they correct VASP's stress for its cutoff."}, "notes": ["Our DFT code strained the relaxed crystal, in PBE+D3."], "caution": "Some of these results are doubtful; see the notes after them.", "structure": {"origin_choice": 2, "cell": {"a": 3.162, "b": 3.864, "c": 7.787}, "sites": [["Cr", "2a", 0.25, 0.25, 0.1087], ["O", "2b", 0.25, 0.75, 0.0558], ["Cl", "2b", 0.25, 0.75, 0.674]], "relaxed_in": "PBE+D3", "starting_structure": "a calculated one from the Materials Project"}, "values": {"bulk_modulus_in_GPa": 41, "shear_modulus_in_GPa": 28, "Young's_modulus_in_GPa": 68}, "notes_on_the_results": {"notes": ["Elastic constants in GPa (atoms relaxed under strains of about 1%, x along a and y in the plane of a and b, averaged over magnetic domains): C₁₁ = 144, C₁₂ = 25.9, C₁₃ = 12.4, C₂₂ = 242, C₂₃ = 10.2, C₃₃ = 27.2, C₄₄ = 11.5, C₅₅ = 11.4, C₆₆ = 43.9.", "A polycrystal, by Hill's mean: bulk modulus 40.8 GPa, shear modulus 28.0 GPa, Young's modulus 68.4 GPa, Poisson's ratio 0.22. The crystal is so anisotropic that the mean is only a rough guide, since Reuss's and Voigt's bounds put the bulk modulus between 24.9 and 56.7 GPa and the shear modulus between 18.4 and 37.6 GPa."]}, "run_times": {"this_calculation": ["Our DFT code, PBE+D3 relaxation in a fixed cell for the elastic constants, 9 runs (12 atoms, 96 k-points, spin-polarised): from 6 s (5 steps) to 35 s (6 steps) on 16 vCPUs, summing to 1.9 min."]}}